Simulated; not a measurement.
{"formula": "C17H16N4O2", "space_group": "P-1", "property": "band gap", "method": {"name": "HSE06, without phonons or spin–orbit coupling, but for the values that name the coupling", "program": "dft", "known_error": "In our tests on crystals of molecules or rare-gas atoms, HSE06's gap was 2 to 4.6 eV narrower than our G₀W₀'s and 3.8 narrower than one measured band gap, though 0.3 above one edge of absorption."}, "notes": ["Coordinates of k are in the reciprocal axes of the conventional cell."], "caution": "The crystal's structure or ground state is in some doubt; see the notes after the results.", "structure": {"cell": {"a": 4.749, "b": 12.951, "c": 13.659, "alpha": 120.85, "beta": 90.42, "gamma": 91.98}, "sites": [["C", "2i", 0.0508, 0.1283, 0.3584], ["C", "2i", 0.0479, 0.3187, 0.5338], ["C", "2i", 0.0629, 0.6287, 0.8558], ["C", "2i", 0.113, 0.8281, 0.9739], ["C", "2i", 0.152, 0.2041, 0.4694], ["C", "2i", 0.1556, 0.6435, 0.5131], ["C", "2i", 0.1535, 0.8342, 0.6887], ["C", "2i", 0.2189, 0.2514, 0.1666], ["C", "2i", 0.2296, 0.2933, 0.8546], ["C", "2i", 0.2577, 0.1695, 0.7959], ["C", "2i", 0.2572, 0.7195, 0.625], ["C", "2i", 0.3471, 0.4976, 0.8841], ["C", "2i", 0.3866, 0.3651, 0.8245], ["C", "2i", 0.3953, 0.8119, 0.3227], ["C", "2i", 0.4245, 0.688, 0.264], ["C", "2i", 0.4435, 0.1166, 0.7066], ["C", "2i", 0.4744, 0.6737, 0.6718], ["H", "2i", 0.1319, 0.0393, 0.3073], ["H", "2i", 0.124, 0.3785, 0.6209], ["H", "2i", 0.0806, 0.3335, 0.9227], ["H", "2i", 0.1303, 0.1145, 0.819], ["H", "2i", 0.2128, 1.0072, 0.0726], ["H", "2i", 0.2365, 0.5543, 0.4616], ["H", "2i", 0.23, 0.8937, 0.7758], ["H", "2i", 0.312, 0.1752, 0.506], ["H", "2i", 0.2467, 0.8521, 0.3911], ["H", "2i", 0.2785, 0.534, 0.9715], ["H", "2i", 0.3001, 0.6319, 0.2866], ["H", "2i", 0.426, 0.9091, 0.0914], ["H", "2i", 0.3463, 0.3589, 0.3845], ["H", "2i", 0.3872, 0.5992, 0.6801], ["H", "2i", 0.4599, 0.0196, 0.6595], ["H", "2i", 0.5375, 0.5478, 0.8855], ["O", "2i", 0.1273, 0.5158, 0.8203], ["O", "2i", 0.4263, 0.2295, 0.2186], ["N", "2i", 0.1055, 0.1525, 0.0769], ["N", "2i", 0.1454, 0.3639, 0.2069], ["N", "2i", 0.2017, 0.718, 0.9444], ["N", "2i", 0.2484, 0.9239, 0.0605]], "relaxed_in": "r²SCAN+rVV10", "starting_structure": "a measured one from the Crystallography Open Database"}, "values": {"band_gap_eV": 4.88, "gap_type": "indirect", "valence_top_at": "zone-boundary point k = (0.5, 0, 0)", "conduction_bottom_at": "zone-boundary point k = (0, 0, 0.5)", "least_direct_gap_eV": 5.08, "least_direct_gap_at": "zone-boundary point k = (0.5, −0.5, 0.5)", "band_gap_with_spin_orbit_eV": 4.88}, "ground_state": {"method": "r²SCAN+rVV10", "program": "dft", "energy_above_hull_meV_per_atom": 191, "band_gap_eV": 4.11, "magnetic_order": "none"}, "notes_on_the_results": {"notes": ["Spin–orbit coupling doesn't change the gap in r²SCAN on this structure, and so is taken not to change HSE06's.", "The remaining notes are on the crystal's structure and ground state.", "Its volume ends 11% smaller and its cell's a ends 9% shorter than in the measured structure from which it began. The calculation leaves out thermal and zero-point expansion."]}, "run_times": {"this_property": ["HSE06 single point with band energies (78 atoms, 12 k-points, bands at 6 k-points): 50 s on 32 vCPUs (Intel Xeon).", "r²SCAN single point, 2 runs (78 atoms): 22 s (16 k-points) and 34 s (60 k-points) on 16 vCPUs (Intel Xeon).", "r²SCAN single point with band energies, 3 runs (78 atoms, 16 k-points): from 25 s (bands at 15 k-points) to 88 s (bands at 98 k-points) on 16 vCPUs (Intel Xeon), summing to 3.3 min.", "r²SCAN+SOC single point with band energies (78 atoms, 16 k-points, with a search for the band edges over many further k-points): 50 s on 16 vCPUs (Intel Xeon).", "Together these used 1.8 vCPU-hours.", "Of these, the runs added for a study of the band edges with spin–orbit coupling (methods run: r²SCAN, r²SCAN+SOC) used 81 vCPU-minutes.", "A calculation may also rest on runs that weren't added for it."]}}